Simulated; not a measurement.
{"formula": "Lu2Sn2O7", "space_group": "Fd-3m", "property": "band gap", "method": {"name": "HSE06, without phonons or spin–orbit coupling, but for the values that name the coupling", "program": "dft"}, "notes": ["The change that spin–orbit coupling makes to the gap is from HSE06 made self-consistent with it."], "structure": {"origin_choice": 2, "cell": {"a": 10.3}, "sites": [["Lu", "16c", 0, 0, 0], ["Sn", "16d", 0.5, 0.5, 0.5], ["O", "8a", 0.125, 0.125, 0.125], ["O", "48f", 0.4098, 0.125, 0.125]], "relaxed_in": "r²SCAN", "starting_structure": "a calculated one from the Materials Project"}, "values": {"band_gap_eV": 4.42, "gap_type": "direct", "valence_top_at": "Γ", "conduction_bottom_at": "Γ", "least_direct_gap_eV": 4.42, "band_gap_with_spin_orbit_eV": 4.4, "least_direct_gap_with_spin_orbit_eV": 4.4}, "ground_state": {"method": "r²SCAN", "program": "dft", "energy_above_hull_meV_per_atom": 0, "band_gap_eV": 3.47, "band_gap_with_spin_orbit_eV": 3.45, "magnetic_order": "none"}, "notes_on_the_results": {"on_the_method": {"known_error": "In our tests on crystals other than halides to which it gave 4 to 6 eV, HSE06 missed 14 measured band gaps by 0.4 eV on average, nearly always too narrow, and 28 edges of absorption by as much, either way."}}, "run_times": {"this_property": ["HSE06 single point, 2 runs (22 atoms): 15 s (16 k-points) and 18 s (3×3×3 k-mesh) on 16 vCPUs (AMD EPYC).", "HSE06+SOC single point (22 atoms, 16 k-points): 3.0 min on 16 vCPUs (AMD EPYC).", "Together these used 57 vCPU-minutes."]}}